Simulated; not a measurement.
{"property": "hyperfine couplings of a paramagnetic defect, as ESR and ENDOR would see them", "host": "rutile GeO₂", "formula": "GeO2", "defect": "N on a site of O next to Si on a site of Ge", "symbol": "N_O–Si_Ge", "charge": 0, "spin_S": "1/2", "method": "Every coupling is calculated by DFT, and not measured, in the plane-wave PAW program VASP 6.6.1 (a patched build), with the tensors as in Szász, Hornos, Marsman and Gali (Phys. Rev. B 88, 075202). Each is under its method's name: the screened hybrid HSE06; DD-PBE0, an unscreened hybrid with a share of 1/ε∞ = 0.249 of exact exchange (with ε∞ from r²SCAN in our DFT code); the meta-GGA r²SCAN; or the GGA PBEsol. With less exact exchange a trapped carrier tends to spread further. The cell has 144 sites, on r²SCAN's lattice from our DFT code, with the Γ point alone, a cutoff of 400 eV and the PAW files Ge_d_GW, N, O and Si_GW. The starting structure and the spin came from an earlier search over sites, shapes and spins, in r²SCAN and HSE06 in our DFT code. HSE06 relaxed it at that spin, aiming at forces under 0.05 eV/Å. Each method was then made self-consistent at that one structure and spin, from HSE06's orbitals. The contact term includes VASP's perturbative term for the core's polarisation at N and O, which VASP finds with a GGA's potential in every method. It leaves out the frozen core's polarisation at Ge and Si. The calculation is scalar-relativistic, with no spin–orbit coupling, and so has no g shift and no orbital term. It has no vibrations either. Nuclear spins, moments and abundances are from EasySpin's table, after Stone (IAEA INDC(NDS)-0658 and 0650).", "lab_check": "For nuclei other than transition-metal guests' own, the method passed its check against 73 measured couplings of 45 centres: HSE06's median error in a coupling's size was 7%, with 65 within 30%. DD-PBE0's was 7%, r²SCAN's 10% and PBEsol's 19%. HSE06's median error in 16 measured quadrupole couplings' sizes was 8%, and 58 of 71 centres had the point group of their source's model. Signs weren't checked, and many of the measured values were read from abstracts or from others' tables. Another 8 measured centres have no finished calculation.", "known_error": "In tests in HSE06 on a few centres, the largest coupling of the atom with the most spin changed by up to 7% in a cell twice as large (5 centres, in SiC, AlN, Si₃N₄ and HfO₂), by up to 3% with a higher cutoff and finer grids (9 centres), and by under 1% when relaxed further (10). In the first two of those tests, weaker couplings changed by up to 11% and 6%. All of those were at the Γ point. For five more centres in smaller cells of InGaZnO₄, In₂O₃ and ZnO, three of them at a mean-value point, the higher cutoff and finer grids changed none by over 4%. In narrower gaps the spin reaches further, and the errors are larger: for Se⁺ in Si, in PBEsol, 512 sites on a mesh changed the nearest Si's coupling by about 20%, and a weaker one by over a factor of two. Each PAW file was tested on a few small radicals or free ions, against all-electron X2C in PySCF in the same functional, with the coupling's operator by our own code. Each isotope below has VASP's error in a for the worst test with s-like spin, and for the worst with pure p or d spin, whose a comes from polarisation alone, where there was such a test. Those errors are percentages of the all-electron HSE06 value, and a positive one lies on the side away from zero. With p or d spin, much of r²SCAN's and PBEsol's difference from HSE06 in a is this error in the core's treatment, so b and the atoms' spins compare the functionals more fairly. The field gradients weren't tested in that way. Quadrupole couplings of B, Zn, Ga, Ge and In may be somewhat off. Searching 61 defects again, with three times the random moves, found a lower state at 7 of their 183 stable charges (4%).", "definitions": "Couplings are for H = S·A·I, with the state's whole spin S, and include the sign of the isotope's magnetic moment. The isotropic part a is the contact term. The axial part b is half of the dipolar principal value of largest size, so an axial tensor has a + 2b along its axis and a − b across it. At g = 2, 28.0 MHz splits a line by 1 mT. Vzz is the electric field gradient's principal value of largest size, and η is |Vxx − Vyy|/|Vzz|. In the methods other than HSE06, b and Vzz are from the principal values whose axes lie nearest to HSE06's. An atom's spin is the net spin, in electrons, of all the space that is nearer to it than to any other atom, so a vacancy's is shared among its neighbours. The parts by angular momentum are those within its PAW sphere, which misses much of a diffuse orbital and can take in some of a neighbour's. Places are in Å from the defect's middle. They and the axes are in the Cartesian frame of the primitive cell below. A small v is a vacancy.", "structure_in_HSE06": {"in_words": "One N lies on a 3-fold site of O, with 1 Si at 1.89 Å and 2 Ge at 1.93 Å. One Si lies on a 6-fold site of Ge, with 5 O at 1.80 to 1.81 Å and 1 N at 1.89 Å. Those two atoms are 1.89 Å apart.", "atoms_as_element_x_y_z_spin": ["N -0.67 0.67 0.00 0.89", "Si 0.67 -0.67 0.00 -0.01", "O -0.19 -1.47 -1.36 0.01", "O 1.47 0.19 -1.36 0.01", "O -0.19 -1.47 1.36 0.01", "O 1.48 0.19 1.36 0.01", "O 1.95 -1.95 0.00 0.00", "Ge -1.57 1.57 -1.44 -0.01", "Ge -1.57 1.57 1.44 -0.01", "O -2.44 2.44 0.00 0.00"]}, "spin_on_all_atoms_by_element": {"HSE06": {"Ge": -0.01, "N": 0.89, "O": 0.13, "Si": -0.01}, "DD-PBE0": {"Ge": -0.01, "N": 0.89, "O": 0.13, "Si": -0.01}, "r²SCAN": {"Ge": -0.02, "N": 0.87, "O": 0.15, "Si": -0.01}, "PBEsol": {"Ge": -0.01, "N": 0.79, "O": 0.23, "Si": -0.01}}, "isotopes": {"¹⁴N": {"I": "1", "γ/2π_MHz/T": 3.078, "Q_barn": 0.02044, "natural_abundance_percent": 99.632, "tests_on_radicals": {"with s-like spin": {"all_electron_a_in_HSE06_MHz": 127, "VASP's_error_percent": {"HSE06": 2, "r²SCAN": 13, "PBEsol": 5}}, "with pure p spin": {"all_electron_a_in_HSE06_MHz": 26.2, "VASP's_error_percent": {"HSE06": 6, "r²SCAN": 67, "PBEsol": 22}}, "VASP's_error_in_b_in_HSE06_percent": 3}}, "²⁹Si": {"I": "1/2", "γ/2π_MHz/T": -8.465, "natural_abundance_percent": 4.6832, "tests_on_radicals": {"with s-like spin": {"all_electron_a_in_HSE06_MHz": -416, "VASP's_error_percent": {"HSE06": 1, "r²SCAN": -5, "PBEsol": 2}}, "with pure p spin": {"all_electron_a_in_HSE06_MHz": -145, "VASP's_error_percent": {"HSE06": 3, "r²SCAN": -15, "PBEsol": 8}}, "VASP's_error_in_b_in_HSE06_percent": -1}}, "⁷³Ge": {"I": "9/2", "γ/2π_MHz/T": -1.49, "Q_barn": -0.19, "natural_abundance_percent": 7.73, "tests_on_radicals": {"with s-like spin": {"all_electron_a_in_HSE06_MHz": -209, "VASP's_error_percent": {"HSE06": -3, "r²SCAN": -4, "PBEsol": 0}}, "with pure p spin": {"all_electron_a_in_HSE06_MHz": -60.2, "VASP's_error_percent": {"HSE06": -12, "r²SCAN": -18, "PBEsol": 1}}, "VASP's_error_in_b_in_HSE06_percent": -1}}, "¹⁷O": {"I": "5/2", "γ/2π_MHz/T": -5.774, "Q_barn": -0.0256, "natural_abundance_percent": 0.038, "tests_on_radicals": {"with s-like spin": {"all_electron_a_in_HSE06_MHz": -275, "VASP's_error_percent": {"HSE06": 3, "r²SCAN": 15, "PBEsol": 6}}, "with pure p spin": {"all_electron_a_in_HSE06_MHz": -58.8, "VASP's_error_percent": {"HSE06": 5, "r²SCAN": 69, "PBEsol": 19}}, "VASP's_error_in_b_in_HSE06_percent": 2}}}, "about_the_shells": "No symmetry was imposed on the runs. The approximate point group has those of the crystal's operations that keep the nearby atoms within 0.07 Å (0.2 Å in a flexible network, if its bonds match), and the main spins and their couplings within 15%, in HSE06 or on a mesh if one was run. Spins and tensors are averaged over it, since the supercell and its k-point often have less symmetry than the defect. Where they split like nuclei by more than that, the group found is too low. A shell is the nuclei of one element that lie about as far from the defect's middle and whose principal values match within about 5% of the largest, by symmetry or by chance. Its values are their mean, and its place, neighbours and axis are those of one of them. Only the defect's own atoms, those with the most spin and the most strongly coupled are given, and none that lies nearly as close to the defect's image in the next cell. The values are for one frozen structure, whose spin can be gathered on fewer atoms than ESR finds. A real centre that hops or tunnels between like distortions shows their average, and one on another of the host's sites may differ.", "approximate_point_group": "C2v", "shells": [{"nucleus": "¹⁴N", "count": 1, "role": "the defect's own and the one with the most spin in HSE06", "place_Å": "-0.67 0.67 0.00", "neighbours": "1 Si at 1.89 Å and 2 Ge at 1.93 Å", "spin_on_each_atom": {"HSE06": 0.894, "DD-PBE0": 0.894, "r²SCAN": 0.874, "PBEsol": 0.791}, "spin_in_its_sphere_in_HSE06": {"s": 0.024, "p": 0.585}, "isotropic_a_MHz": {"HSE06": 33.9, "DD-PBE0": 33.7, "r²SCAN": 60.2, "PBEsol": 23.9}, "core's_part_of_a_in_HSE06_MHz": -43.0, "axial_b_MHz": {"HSE06": 42.2, "DD-PBE0": 42.2, "r²SCAN": 41.9, "PBEsol": 37.3}, "principal_values_in_HSE06_MHz": [118, -8.84, -7.73], "axis_of_b_in_HSE06": "0.71 0.71 0.00", "quadrupole_coupling_eQVzz/h_MHz": {"HSE06": 3.91, "DD-PBE0": 3.93, "r²SCAN": 3.73, "PBEsol": 3.07}, "η_in_HSE06": 0.04}, {"nucleus": "²⁹Si", "count": 1, "role": "the defect's own", "place_Å": "0.67 -0.67 0.00", "from_the_nearest_atom_with_the_most_spin_Å": 1.89, "neighbours": "5 O at 1.80 to 1.81 Å and 1 N at 1.89 Å", "spin_on_each_atom": {"HSE06": -0.008, "DD-PBE0": -0.008, "r²SCAN": -0.01, "PBEsol": -0.007}, "spin_in_its_sphere_in_HSE06": {"s": -0.003, "p": -0.007, "d": -0.002}, "isotropic_a_MHz": {"HSE06": 27.6, "DD-PBE0": 27.6, "r²SCAN": 28.6, "PBEsol": 25.1}, "axial_b_MHz": {"HSE06": -0.05, "DD-PBE0": -0.05, "r²SCAN": -0.17, "PBEsol": 0.01}, "principal_values_in_HSE06_MHz": [27.7, 27.6, 27.5]}, {"nucleus": "⁷³Ge", "count": 2, "place_Å": "-1.57 1.57 -1.44", "from_the_nearest_atom_with_the_most_spin_Å": 1.93, "neighbours": "5 O at 1.88 to 1.92 Å and 1 N at 1.93 Å", "spin_on_each_atom": {"HSE06": -0.006, "DD-PBE0": -0.006, "r²SCAN": -0.008, "PBEsol": -0.005}, "spin_in_its_sphere_in_HSE06": {"s": -0.006, "p": -0.009, "d": 0.002}, "isotropic_a_MHz": {"HSE06": 20.4, "DD-PBE0": 20.3, "r²SCAN": 19.8, "PBEsol": 19.1}, "axial_b_MHz": {"HSE06": 0.53, "DD-PBE0": 0.53, "r²SCAN": 0.58, "PBEsol": 0.4}, "principal_values_in_HSE06_MHz": [21.4, 19.9, 19.8], "axis_of_b_in_HSE06": "0.55 -0.55 0.63", "quadrupole_coupling_eQVzz/h_MHz": {"HSE06": 30.5, "DD-PBE0": 30.5, "r²SCAN": 29.7, "PBEsol": 29.6}, "η_in_HSE06": 0.7}, {"nucleus": "¹⁷O", "count": 4, "place_Å": "-2.93 0.22 -1.43", "from_the_nearest_atom_with_the_most_spin_Å": 2.72, "neighbours": "3 Ge at 1.87 to 1.92 Å", "spin_on_each_atom": {"HSE06": 0.016, "DD-PBE0": 0.016, "r²SCAN": 0.018, "PBEsol": 0.022}, "spin_in_its_sphere_in_HSE06": {"s": 0.001, "p": 0.012}, "isotropic_a_MHz": {"HSE06": -6.04, "DD-PBE0": -6.02, "r²SCAN": -6.47, "PBEsol": -4.52}, "core's_part_of_a_in_HSE06_MHz": 2.04, "axial_b_MHz": {"HSE06": -3.02, "DD-PBE0": -3.01, "r²SCAN": -3.43, "PBEsol": -3.93}, "principal_values_in_HSE06_MHz": [-12.1, -3.14, -2.9], "axis_of_b_in_HSE06": "0.90 -0.04 0.44", "quadrupole_coupling_eQVzz/h_MHz": {"HSE06": 7.87, "DD-PBE0": 7.86, "r²SCAN": 7.66, "PBEsol": 7.53}, "η_in_HSE06": 0.05}, {"nucleus": "¹⁷O", "count": 4, "place_Å": "-0.19 -1.47 -1.36", "from_the_nearest_atom_with_the_most_spin_Å": 2.58, "neighbours": "1 Si at 1.80 Å and 2 Ge at 1.89 to 1.93 Å", "spin_on_each_atom": {"HSE06": 0.015, "DD-PBE0": 0.015, "r²SCAN": 0.018, "PBEsol": 0.026}, "spin_in_its_sphere_in_HSE06": {"s": 0.001, "p": 0.013}, "isotropic_a_MHz": {"HSE06": -3.7, "DD-PBE0": -3.67, "r²SCAN": -4.09, "PBEsol": -2.74}, "core's_part_of_a_in_HSE06_MHz": 2.22, "axial_b_MHz": {"HSE06": -3.13, "DD-PBE0": -3.12, "r²SCAN": -3.69, "PBEsol": -4.74}, "principal_values_in_HSE06_MHz": [-9.96, -0.65, -0.49], "axis_of_b_in_HSE06": "-0.45 0.76 0.46", "quadrupole_coupling_eQVzz/h_MHz": {"HSE06": 7.47, "DD-PBE0": 7.46, "r²SCAN": 7.24, "PBEsol": 7.0}, "η_in_HSE06": 0.08}, {"nucleus": "¹⁷O", "count": 1, "place_Å": "-2.44 2.44 0.00", "from_the_nearest_atom_with_the_most_spin_Å": 2.51, "neighbours": "3 Ge at 1.89 to 1.90 Å", "spin_on_each_atom": {"HSE06": 0.0, "DD-PBE0": 0.0, "r²SCAN": 0.001, "PBEsol": 0.006}, "spin_in_its_sphere_in_HSE06": {"s": -0.001}, "isotropic_a_MHz": {"HSE06": 5.5, "DD-PBE0": 5.5, "r²SCAN": 5.95, "PBEsol": 4.92}, "core's_part_of_a_in_HSE06_MHz": 0.12, "axial_b_MHz": {"HSE06": -1.13, "DD-PBE0": -1.12, "r²SCAN": -1.42, "PBEsol": -1.93}, "principal_values_in_HSE06_MHz": [7.14, 6.11, 3.25], "axis_of_b_in_HSE06": "0.71 0.71 0.00", "quadrupole_coupling_eQVzz/h_MHz": {"HSE06": 7.7, "DD-PBE0": 7.69, "r²SCAN": 7.48, "PBEsol": 7.33}, "η_in_HSE06": 0.11}, {"nucleus": "¹⁷O", "count": 2, "place_Å": "-0.72 0.72 2.88", "from_the_nearest_atom_with_the_most_spin_Å": 2.88, "neighbours": "3 Ge at 1.87 to 1.90 Å", "spin_on_each_atom": {"HSE06": -0.004, "DD-PBE0": -0.004, "r²SCAN": -0.004, "PBEsol": -0.003}, "spin_in_its_sphere_in_HSE06": {"p": -0.003}, "isotropic_a_MHz": {"HSE06": 2.76, "DD-PBE0": 2.74, "r²SCAN": 3.04, "PBEsol": 2.42}, "core's_part_of_a_in_HSE06_MHz": -0.43, "axial_b_MHz": {"HSE06": 0.28, "DD-PBE0": 0.28, "r²SCAN": 0.3, "PBEsol": 0.29}, "principal_values_in_HSE06_MHz": [3.31, 2.7, 2.25], "quadrupole_coupling_eQVzz/h_MHz": {"HSE06": 7.81, "DD-PBE0": 7.79, "r²SCAN": 7.62, "PBEsol": 7.57}, "η_in_HSE06": 0.2}, {"nucleus": "⁷³Ge", "count": 1, "place_Å": "-3.78 3.78 0.00", "from_the_nearest_atom_with_the_most_spin_Å": 4.41, "neighbours": "6 O at 1.88 to 1.93 Å", "spin_on_each_atom": {"HSE06": -0.001, "DD-PBE0": -0.001, "r²SCAN": -0.001, "PBEsol": -0.001}, "isotropic_a_MHz": {"HSE06": 1.16, "DD-PBE0": 1.15, "r²SCAN": 1.47, "PBEsol": 1.53}, "axial_b_MHz": {"HSE06": 0.03, "DD-PBE0": 0.03, "r²SCAN": 0.04, "PBEsol": 0.03}, "principal_values_in_HSE06_MHz": [1.22, 1.13, 1.12], "quadrupole_coupling_eQVzz/h_MHz": {"HSE06": 17.6, "DD-PBE0": 17.6, "r²SCAN": 16.2, "PBEsol": 15.7}, "η_in_HSE06": 0.7}], "agreement_between_methods": {"about": "Each is against HSE06. The overlap is 1 − Σ|s − s′|/Σ(|s| + |s′|) over all atoms, and is 1 where their spins are the same. The counts and the mean are over the shells above that have a principal value of 5 MHz or more in HSE06, and the mean is of the changes' sizes, in the principal value whose axis lies nearest to that of HSE06's largest. DD-PBE0 has nearly HSE06's share of exact exchange in this host, so their agreement is little test.", "DD-PBE0": {"overlap_of_the_atoms'_spins": 1.0, "shells_with_the_same_sign_of_a": "6 of 6", "same_strongest_shell": true, "mean_change_in_the_largest_principal_value_percent": 0}, "r²SCAN": {"overlap_of_the_atoms'_spins": 0.97, "shells_with_the_same_sign_of_a": "6 of 6", "same_strongest_shell": true, "mean_change_in_the_largest_principal_value_percent": 10}, "PBEsol": {"overlap_of_the_atoms'_spins": 0.9, "shells_with_the_same_sign_of_a": "6 of 6", "same_strongest_shell": true, "mean_change_in_the_largest_principal_value_percent": 10}}, "host_crystal": {"space_group": "P4_2/mnm", "primitive_cell_Å": ["0.0000 0.0000 2.8701", "4.4116 0.0000 0.0000", "0.0000 4.4116 0.0000"], "supercell_matrix": [[3, 0, 2], [-3, 2, 0], [-3, 0, 2]], "nearest_image_Å": 12.3}, "run_times": ["a rough start in PBEsol or PBEsol+U, an HSE06 relaxation, and the couplings in HSE06 and then in the three other methods, in VASP (144 atoms): 3,145 s on 16 vCPUs (AMD EPYC)."]}